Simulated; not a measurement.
{"formula": "Mg2SeS", "space_group": "P3m1", "property": "Raman spectrum", "method": {"name": "harmonic modes at Γ, from force constants, Born charges and Raman tensors by perturbation theory in r²SCAN, with Placzek's formula for a powder's areas at 532 nm and 300 K, off resonance", "program": "The DFT code, with our own scripts for the modes, their symmetries and their areas", "known_error": "In our tests on 40 insulators, half of 110 measured Raman lines were met within 1.4%, and nine in ten within 7%; the line of largest area was the one that is measured strongest in 8 of 10 crystals (whose spectra we took from memory), and no efficiency was set against a measured one."}, "notes": ["Strongest means of largest area. Widths aren't calculated, and a narrow line may stand taller.", "Only a few kinds of bond are examined in naming a mode's motion, so it may also stretch others.", "Stability away from Γ wasn't calculated.", "The remaining notes are on the crystal's structure and ground state.", "The gap in r²SCAN is typically 20 to 30% too narrow, by our tests."], "values": {"lines_allowed_by_symmetry": 6, "strongest_line_cm-1": 280, "strongest_line_percent_of_area": 45, "strongest_line_efficiency_1e-9_per_cm_per_sr": 31, "total_efficiency_1e-9_per_cm_per_sr": 68, "lines": [{"frequency_cm-1": 76, "symmetry": "E", "area_percent_of_strongest": 7, "kinetic_energy_and_motion": "Mg 37%, S 35%, Se 28%"}, {"frequency_cm-1": 216, "symmetry": "A1", "area_percent_of_strongest": 36, "kinetic_energy_and_motion": "Se 47%, S 33%, Mg 20%"}, {"frequency_cm-1": 280, "symmetry": "A1", "area_percent_of_strongest": 100, "kinetic_energy_and_motion": "Mg 81%, S 15%; stretches Mg–Se"}, {"frequency_cm-1": 288, "symmetry": "E", "area_percent_of_strongest": 42, "kinetic_energy_and_motion": "Mg 77%, Se 22%; stretches Mg–Se"}, {"frequency_cm-1": 315, "symmetry": "E", "area_percent_of_strongest": 22, "kinetic_energy_and_motion": "Mg 56%, S 44%; stretches Mg–S"}, {"frequency_cm-1": 334, "symmetry": "A1", "area_percent_of_strongest": 13, "kinetic_energy_and_motion": "Mg 68%, S 32%; stretches Mg–S"}], "optical_modes_by_where_symmetry_allows_them": {"Raman and infrared": "3A1 + 3E"}, "mean_electronic_permittivity": 4.01}, "structure": {"cell": {"a": 4.123, "c": 6.64}, "sites": [["Mg", "1a", 0, 0, 0], ["Mg", "1b", "1/3", "2/3", 0.4769], ["Se", "1a", 0, 0, 0.6111], ["S", "1b", "1/3", "2/3", 0.1073]], "relaxed_in": "r²SCAN", "starting_structure": "a calculated one from the Open Quantum Materials Database"}, "ground_state": {"method": "r²SCAN", "program": "dft", "energy_above_hull_meV_per_atom": 21, "magnetic_order": "none"}, "notes_on_the_results": {"notes": ["In the vibration at 280 cm⁻¹, with the largest move of an atom taken as 0.1 Å, the first-order changes of length include −0.03 to +0.04 Å for Mg–S (2.45 to 2.48 Å long, and changing most at 2.48) and −0.11 to 0.00 Å for Mg–Se (2.54 to 2.58 Å long, and changing most at 2.58).", "For the three strongest lines, the sites with at least 15% of the kinetic energy are: Mg1 (80%) and S (15%) in the A1 line at 280 cm⁻¹; Mg2 (76%) and Se (22%) in the E line at 288 cm⁻¹; Se (47%), S (33%) and Mg2 (17%) in the A1 line at 216 cm⁻¹. An element's sites are numbered in the structure's order.", "Polar modes are given at their transverse frequencies, with only the Raman area that is scattered within about 15 cm⁻¹ of those. Their longitudinal and oblique waves scatter at other frequencies, up to 396 cm⁻¹, and are left out of the lines, the total and the shares."]}, "run_times": {"this_property": ["r²SCAN DFPT Γ-point phonons, permittivity and Born charges with their ground state (4 atoms, 144 k-points, further k-points of its own for the field's response): 18 s on 4 vCPUs (AMD EPYC).", "r²SCAN DFPT Raman tensors and χ⁽²⁾ with their ground state (4 atoms, 48 k-points, 144-point k-mesh for the density and further k-points of its own for the field's response): 24 s on 16 vCPUs (AMD EPYC).", "Together these used 7.6 vCPU-minutes."]}}